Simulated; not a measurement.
{"formula": "K4CeSm3S8", "space_group": "R-3m", "property": "magnetic ground state among collinear orders", "method": {"name": "r²SCAN+rVV10", "program": "our DFT code", "known_error": "On compounds of Ce, Yb and the actinides in our tests, it told rightly whether a magnet has a net moment or is an antiferromagnet in 29 of 41, and gave moments to 30 of 43 that have no magnetic order. Its competing phases and elements may have used any of our builds. Put on one zero, their energies agreed within 0.13 meV per atom in nine of ten, but about one magnetic run in fifty ended in another state."}, "notes": ["The moments are spins alone, and a site's is that within a sphere whose radius is about 0.4 of its atom's shortest bond.", "Sm is calculated as trivalent, with its 4f electrons held in the core, so their moment and levels are left out. Its PAW file is pslibrary's, regenerated with an added f projector that was set by agreement with VASP.", "r²SCAN leaves the 4f electron of trivalent Ce at the Fermi level, which can make an insulator a metal. A partly filled 4f shell has several states in r²SCAN, and a calculation can end in one that is up to 0.1 eV per atom above the lowest. Sm's empty 4f level may really lie below the conduction band, and narrow the gap.", "Beside the open 4f shell of trivalent Ce, Eu or Yb, the gap in r²SCAN+rVV10 usually opens at the 4f levels, and was 4 to 8 times too narrow in our tests on five oxides.", "The moment on Ce is the spin alone, without the orbital moment, which opposes the spin and is usually larger."], "caution": "Some of these results are doubtful; see the notes after them.", "values": {"magnetic_order_without_the_4f_moments_of_Sm": "ferromagnetic", "kind_of_order_is_decided_in_this_method": false, "net_moment_without_the_4f_moments_of_Sm_μB_per_formula_unit": 1.0, "magnetisation_without_the_4f_moments_of_Sm_T": 0.027, "site_moments_without_the_4f_moments_of_Sm_μB": {"Ce": 0.99}, "list_of_orders": [{"order": "parallel spins", "energy_meV_per_magnetic_atom": 0}, {"order": "spins opposed in 2/3 of the Ce–Ce pairs at 8.27 Å and 1/3 at 8.70 Å", "energy_meV_per_magnetic_atom": 1.9}, {"order": "spins opposed in 2/3 of the Ce–Ce pairs at 8.27 Å and 2/3 at 8.70 Å", "energy_meV_per_magnetic_atom": 1.9}, {"order": "spins opposed in none of the Ce–Ce pairs at 8.27 Å and all at 8.70 Å", "energy_meV_per_magnetic_atom": 2.0}]}, "structure": {"cell": {"a": 8.274, "c": 21.824}, "sites": [["K", "3a", 0, 0, 0], ["K", "9e", 0.5, 0, 0], ["Ce", "3b", 0, 0, 0.5], ["Sm", "9d", 0.5, 0, 0.5], ["S", "6c", 0, 0, 0.236], ["S", "18h", 0.1646, 0.8354, 0.097]], "relaxed_in": "r²SCAN+rVV10", "starting_structure": "a calculated one from the Alexandria database"}, "ground_state": {"method": "r²SCAN+rVV10", "program": "our DFT code", "energy_above_hull_meV_per_atom": 1}, "notes_on_the_results": {"notes": ["By their coarse meshes of k-points, the list's energies can be several meV off.", "The magnetic order is undecided, since the lowest states are too close to rank with confidence. One of them has opposed spins and no net moment, and the values are for another. The spins lie 8.3 Å or more apart and hardly couple, so they would be paramagnetic at all but the lowest temperatures.", "No state is clearly lower than this one, of those found from five collinear starts. The list's distances and energies, per Ce, are from rougher runs with fewer k-points, on the structure relaxed from parallel spins. With the full k-points, and relaxed only where that promised a gain, the best other state lies 0.1 meV per Ce lower. That is so slight that parallel spins are shown by convention. The list leaves out the state without moments, which lies at +649."]}}